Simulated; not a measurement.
{"film": "amorphous In–Zn oxide (In:Zn = 1:1)", "defect": "an oxygen vacancy", "method": "Plane-wave PAW DFT in VASP 6.6.1, with the potentials In_d, Ga_d_GW, Zn, O and H, at 450 eV, in a periodic amorphous cell of about 72 metal atoms, made self-consistent at the one k-point (¼, ¼, ¼). Each run begins with a rough one in PBEsol, which in a charged cell gives a BRMIX warning, as it starts from neutral atoms. Every run is a single point at a structure that r²SCAN relaxed in our DFT code, in a cell that a learned potential had quenched. A defect's structure is a minimum from a search about one site. It needn't be the lowest there, nor its charge the stable one. The cell has one defect for about 100 O, and a uniform background cancels any charge. Its O are matched to the perfect film's by the least movement, which also names any vacant site, and a distance from the defect is from the nearest of that site and its H. r²SCAN and LAK are meta-GGAs, and HSE06 is a screened hybrid. A quadrupole coupling, as NMR sees it, is C_Q = eQV_zz/h, where V_zz is the largest principal value in size of the electric field gradient at the nucleus, with the atoms at rest and no spin. η is that tensor's asymmetry, from 0 to 1, and near 1 the sign of C_Q means little. Q is 2.85783 for ²H, −25.58 for ¹⁷O, 772 for ¹¹⁵In, 107 for ⁷¹Ga and 122 for ⁶⁷Zn, in mb (Pyykkö, Mol. Phys. 116, 1328, 2018), the last good to 8%. The cores are frozen, so their polarisation is left out. The atoms described are any H, any hydroxyl's O, the nearest metal to any H on metal and, where electrons are trapped, the nearby metal or pair of metals whose spheres gain most s electrons in r²SCAN. Beside an H, those must also match the metals that hold the electrons in our DFT code. If that leaves no O or no metal, the most changed one is added, which is that within 4 Å whose 1s level the defect moves most, up or down. In, Ga and Zn count as bonded to O within 2.65, 2.35 and 2.5 Å, and to H within 2.45, 2.2 and 2.25, and H to O within 1.3.", "film's_making": "The film is modelled by 7 cubic, periodic and stoichiometric cells of 162 atoms, with no surface and no hydrogen of their own. A learned potential cooled each from a melt, at 10 K/ps from 1,900 to 700 K, at no pressure. 5 more of this film's cells were dropped for beginning to crystallise. r²SCAN relaxed the cells to zero pressure, though a cube keeps a shear stress of about 1 GPa, and aged them: it put a vacancy (neutral, and +2) or a proton at each O, or a hydride beside each metal atom, relaxed, undid that and relaxed again, and kept any form that was over 0.04 eV lower with no O–O or metal–metal bond. A wider search can still find lower ones. A sputtered or ALD film isn't made so, and its structure may differ.", "known_errors": "Against PySCF's r²SCAN with all electrons in 11 small molecules, the gradients at In, Ga and Zn were on average 10 to 12% too small with the usual potentials, and 2 to 4% with semicore ones, which free the next s and p shells. With either they were about 4% too small at O, and 3% too large at H. In four cells of amorphous InGaZnO₄, semicore potentials raised In's by 10%, Ga's by 9% and Zn's by 4%. No value here is corrected for that. In five defects' cells with the usual potentials, a cutoff of 600 eV or four k-points moved an element's in r²SCAN by under 1% on average. No larger cell was tried, and no second code has repeated a film.", "lab_check": "Against seven measured couplings of Zn, Ga and O in crystalline oxides and hydroxides, r²SCAN's median miss was 20%, which misses our bar of 15%, LAK's 20% and HSE06's 18%. r²SCAN's were 20 to 26% too small at three Ga, 43% at the one Zn, and up to 17% too large at three O. With semicore potentials, which we tried afterwards, its median miss was 18%. We found none at In or H, or in a film.", "series": "Quadrupole couplings: oxygen vacancies in amorphous In–Zn oxide (In:Zn = 1:1)", "cell": {"name": "cell 5, site 148", "atoms_with_no_defect": "In36 Zn36 O90", "side_Å": 12.79, "film's_density_g/cm³": 6.32}, "charge": "+2", "metals_about_the_vacant_site_in_the_perfect_film": "In4", "atoms_within_4_Å_of_the_defect_or_described_below,_by_their_numbers_in_this_cell,_xyz_in_Å": "the vacant site: 0.00 0.00 0.00; In 22: -0.48 -0.01 -2.23; O 93: 1.06 1.61 1.55; O 145: 1.11 -1.34 -1.79; In 9: -1.14 1.56 1.62; O 126: 0.87 1.70 -1.92; In 7: 2.06 1.75 -0.27; O 115: -0.49 -0.30 2.66; In 13: -0.18 -2.12 1.77; O 75: -2.81 0.46 0.80; O 99: -2.07 -1.32 -1.70; O 150: 1.64 -2.50 0.76; Zn 64: -2.83 -1.38 0.09; O 78: -1.12 3.08 0.19; O 133: 3.29 0.17 0.18; O 156: -1.53 -3.02 0.52; Zn 50: 1.38 0.44 3.12; O 109: -2.08 1.48 -2.32; In 30: 3.05 -1.56 -0.91; Zn 71: -1.53 -3.18 -1.57; Zn 49: -3.57 1.22 -0.99", "about_this_form": ["The film doesn't go back once this defect is undone, so its changes include a lasting rearrangement."], "nuclei": [{"nucleus": "¹⁷O of atom 133", "is": "the most changed O within 4 Å", "neighbours_(and_how_many_O_each_metal_has)": "In at 2.05 Å (4 O), In at 2.06 Å (5 O), In at 2.15 Å (6 O)", "from_the_defect_Å": 3.3, "in_the_perfect_film": "In at 2.08 Å (5 O), In at 2.12 Å (6 O), In at 2.12 Å (6 O)", "moved_from_there_Å": 0.13, "in_the_perfect_film_in_r²SCAN": {"C_Q_MHz": 6.26, "η": 0.37}, "C_Q_MHz": {"r²SCAN": 6.99, "LAK": 6.51, "HSE06": 7.28}, "η": {"r²SCAN": 0.23, "LAK": 0.24, "HSE06": 0.23}}, {"nucleus": "¹¹⁵In of atom 30", "is": "the most changed metal within 4 Å", "neighbours": "O at 2.06, 2.11, 2.14, 2.26 and 2.38 Å; nearest metal In at 3.37 Å", "from_the_defect_Å": 3.55, "in_the_perfect_film": "O at 2.08, 2.13, 2.16, 2.16 and 2.19 Å; nearest metal In at 3.38 Å", "moved_from_there_Å": 0.27, "in_the_perfect_film_in_r²SCAN": {"C_Q_MHz": 177, "η": 0.88}, "C_Q_MHz": {"r²SCAN": 333, "LAK": 329, "HSE06": 350}, "η": {"r²SCAN": 0.74, "LAK": 0.75, "HSE06": 0.74}}], "other_atoms_within_4_Å": {"columns": "the atom (and its neighbours), its distance from the defect in Å, C_Q in MHz in the perfect film in r²SCAN, the same here in r²SCAN, LAK and HSE06, and η here in r²SCAN", "rows": ["In 22 (5 O) 2.28 -203 177 174 188 0.28", "O 93 (In3Zn) 2.47 2.98 2.65 2.45 2.82 0.29", "O 145 (In3) 2.49 3.57 6.08 5.66 6.37 0.44", "In 9 (5 O, was 6 O) 2.52 -182 -181 -178 -192 0.96", "O 126 (In3, was In4) 2.71 2.63 5.06 4.65 5.37 0.07", "In 7 (4 O, was 6 O) 2.72 -238 286 281 303 0.42", "O 115 (In2Zn2) 2.72 1.73 1.60 1.53 1.65 0.73", "In 13 (5 O) 2.77 105 260 256 275 0.65", "O 75 (InZn3) 2.96 -1.77 2.39 2.31 2.49 0.83", "O 99 (InZn3) 2.98 -1.83 -2.22 -2.13 -2.35 0.28", "O 150 (In4) 3.08 -1.48 2.19 2.06 2.27 0.67", "Zn 64 (4 O) 3.15 19.0 25.4 25.9 25.7 0.34", "O 78 (In3, was In4) 3.28 2.66 5.47 4.97 5.78 0.53", "O 156 (In2Zn2) 3.43 2.95 4.30 4.10 4.49 0.09", "Zn 50 (4 O) 3.44 -22.8 16.5 16.9 16.8 0.24", "O 109 (In2Zn2) 3.45 2.10 2.04 1.83 2.17 0.76", "Zn 71 (5 O, was 4 O) 3.86 -17.9 -20.9 -21.3 -21.8 0.41", "Zn 49 (4 O) 3.90 -17.1 12.7 13.0 13.2 0.98"]}, "run_times": ["r²SCAN ground state, with core levels and field gradients, in VASP, 2 runs (161 to 162 atoms): 497 to 1,143 s each on 16 vCPUs (AMD EPYC).", "LAK ground state, with core levels and field gradients, in VASP (161 atoms): 774 s on 16 vCPUs (AMD EPYC).", "HSE06 ground state, with core levels and field gradients, in VASP (161 atoms): 3,193 s on 16 vCPUs (AMD EPYC)."]}